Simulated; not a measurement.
{"material": "ScPt on Ge(001)", "family": "metallic compounds on silicon and germanium", "design": {"semiconductor": "Ge", "face": "(001)", "contact": "ScPt"}, "name": "ScPt on Ge(001)", "semiconductor": "Ge", "semiconductor_face": "(001)", "contact": "ScPt", "contact_structure": "relaxed from COD 1523662", "contact_space_group": "Pm-3m", "spin": "none, so any magnetic order is left out", "terminating_element": null, "segregated_element": null, "method": "Periodic cells of alternating semiconductor and contact, each with two interfaces and its own orientation of the contact, which takes the strain. The learned potential PET-MAD chose each cell's endings and arrangement. Our DFT code then relaxed all but the semiconductor's middle in r²SCAN (PAW, 480 eV). A barrier joins r²SCAN's Fermi level to the bulk's HSE06 band edges through the electrostatic potential in that middle, with spin–orbit coupling in the valence edge. It and the interface energy are means of the cell's two interfaces. The interface energy is against the bulk semiconductor and the strained contact, whose strain energy is the learned potential's, at the chemical potentials given, which are in the middle of any range that is left free, and against the pure element for any added atoms. That with no reservoir has each cell at the potentials that favour it least, of those that the two crystals allow. A relaxation has settled once its forces are under 0.12 eV/Å and the next step promises under 0.03 eV, or once they are under 0.35 eV/Å and two steps have gained under 0.03 eV.", "check_against_measurements": {"summary": "This method failed its comparison with measurements on such contacts. Against published barriers of 12 compound contacts on Si and Ge, half of them sputtered nitrides and most with one reading, it was 0.30 eV off (root mean square). The difference between two contacts was 0.36 eV off, which is worse than the 0.26 eV of predicting none, and had the right sign in only 7 of 18 pairs that differ by 0.2 eV or more. Three of the nitrides, including the worst miss, had an amorphous layer at the interface, which the calculation lacks, but it fails without them too. SiGe and interface energies are unchecked. So these values are this method's, and aren't known to be a real contact's.", "properties": {}}, "known_limit": "In the comparison with measurements, six of the seven contacts on Ge whose electron barriers were calculated under 0.35 eV measure 0.49 to 0.60 eV. So a low calculated electron barrier on Ge, or a high one for holes, is probably not a real contact's.", "notes": ["every interface is clean and at 0 K; the search lets the outer 3 to 4 Å of each crystal mix, which for a reactive metal can take up most or all of the contact, as that may be only 11 Å thick", "the search is short and can miss the lowest arrangement, and the barriers have no image lowering or band bending", "the k-mesh is shifted to leave out the zone's centre, so states at a band's very edge aren't sampled; a negative barrier means that the Fermi level lies in the band, and its size is rough", "VASP supplied the band edges' small steps from the k-mesh to the true extrema, and the spin–orbit shift"], "caution": "Some of these results are doubtful; see the notes after them.", "electron_barrier_eV": 0.28, "hole_barrier_eV": 0.37, "hse06_band_gap_eV": 0.65, "interface_energy_J_per_m2": 0.55, "interface_energy_with_no_reservoir_J_per_m2": 0.95, "values_are": "means over the cells", "cells_without_a_result": 0, "barrier_standard_error_eV": 0.07, "barrier_standard_error_is": "from the 0.14 eV by which such a contact's cells usually scatter", "chemical_potentials_against_the_elements_eV": {"Ge": 0.0, "Sc": -1.32, "Pt": -1.32}, "cells": [{"contact_face": "(111)", "contact_strains_percent": [3.7, -0.2], "area_angstrom2": 96.6, "formula": "Ge97Pt29Sc35", "electron_barrier_eV": 0.1, "hole_barrier_eV": 0.56, "interface_energy_J_per_m2": 0.55, "k_mesh": [4, 2, 1], "largest_force_eV_per_angstrom": 0.103, "relaxation_settled": true, "thickest_mixed_layer_angstrom": 0.6, "contact_atoms": 64, "contact_atoms_over_3.6_angstrom_from_the_semiconductors": 34, "structure_from_the_learned_potential": {"lattice_angstrom": [[-8.027, 0.0, 0.0], [-4.013, -12.04, 0.0], [4.38, 4.215, 34.884]], "species": ["Pt", "Pt", "Pt", "Pt", "Pt", "Sc", "Sc", "Sc", "Sc", "Sc", "Pt", "Pt", "Pt", "Pt", "Pt", "Sc", "Sc", "Sc", "Sc", "Sc", "Ge", "Ge", "Ge", "Ge", "Ge", "Ge", "Ge", "Ge", "Ge", "Ge", "Ge", "Ge", "Ge", "Ge", "Ge", "Ge", "Ge", "Ge", "Ge", "Ge", "Ge", "Ge", "Ge", "Ge", "Ge", "Ge", "Ge", "Ge", "Ge", "Ge", "Ge", "Ge", "Ge", "Ge", "Ge", "Ge", "Ge", "Ge", "Ge", "Ge", "Ge", "Ge", "Ge", "Ge", "Ge", "Ge", "Ge", "Ge", "Ge", "Ge", "Ge", "Ge", "Ge", "Ge", "Ge", "Ge", "Ge", "Ge", "Ge", "Ge", "Ge", "Ge", "Ge", "Ge", "Ge", "Ge", "Ge", "Ge", "Ge", "Ge", "Ge", "Ge", "Ge", "Ge", "Ge", "Ge", "Ge", "Ge", "Ge", "Ge", "Ge", "Ge", "Ge", "Ge", "Ge", "Ge", "Ge", "Ge", "Ge", "Ge", "Ge", "Ge", "Ge", "Ge", "Ge", "Ge", "Sc", "Sc", "Sc", "Sc", "Sc", "Ge", "Pt", "Pt", "Pt", "Pt", "Sc", "Sc", "Sc", "Sc", "Sc", "Pt", "Pt", "Pt", "Pt", "Pt", "Sc", "Sc", "Sc", "Sc", "Sc", "Pt", "Pt", "Pt", "Pt", "Pt", "Sc", "Sc", "Sc", "Sc", "Sc", "Pt", "Pt", "Pt", "Pt", "Pt", "Sc", "Sc", "Sc", "Sc", "Sc"], "cartesian_positions_angstrom": [[-9.838, -7.869, -15.276], [-5.862, -0.541, -15.198], [-2.12, -3.228, -15.308], [-6.069, -10.245, -15.427], [-6.17, -5.258, -15.286], [-7.51, -2.882, -14.445], [-3.295, -0.815, -14.29], [-11.323, -10.237, -14.626], [-3.546, -5.572, -14.419], [-7.182, -7.741, -14.177], [-8.596, -10.194, -13.726], [-8.652, -5.488, -13.652], [-0.455, -0.46, -13.621], [-4.616, -3.126, -13.713], [-4.567, -8.155, -13.469], [-10.051, -7.878, -12.568], [-6.016, -10.549, -12.724], [-6.24, -4.489, -12.206], [-5.983, -0.007, -12.346], [-2.124, -3.824, -12.266], [-4.02, -1.782, -11.595], [-7.985, -2.078, -11.665], [-4.054, -6.171, -11.649], [-3.768, -9.875, -11.513], [-8.03, -9.362, -11.348], [-8.09, -6.425, -11.334], [-6.013, -1.989, -10.064], [-1.957, -1.952, -10.087], [-2.123, -6.091, -9.951], [-9.95, -9.94, -9.884], [-5.883, -9.948, -9.992], [-5.96, -6.139, -9.957], [-6.014, -4.017, -8.618], [-1.995, 0.033, -8.603], [-2.017, -3.982, -8.626], [-6.006, -0.01, -8.568], [-10.074, -7.996, -8.405], [-5.973, -8.052, -8.452], [-8.034, -4.014, -7.174], [-3.996, -0.009, -7.14], [0.001, -0.005, -7.14], [-4.01, -3.995, -7.16], [-8.017, -8.015, -7.074], [-4.018, -8.023, -6.996], [-8.02, -5.994, -5.686], [-8.027, -2.017, -5.708], [-4.017, -5.976, -5.671], [-4.011, -2.008, -5.697], [-8.023, -10.047, -5.687], [-4.016, -10.066, -5.663], [-6.02, -10.033, -4.257], [-6.02, -6.02, -4.257], [-10.033, -10.033, -4.257], [-2.007, -6.02, -4.257], [-2.007, -2.007, -4.257], [-6.02, -2.007, -4.257], [-6.02, -8.027, -2.838], [-6.02, -4.013, -2.838], [-10.033, -8.027, -2.838], [-2.007, -4.013, -2.838], [-2.007, 0.0, -2.838], [-6.02, 0.0, -2.838], [-4.013, -12.04, -1.419], [-4.013, -8.027, -1.419], [-8.027, -12.04, -1.419], [-8.027, -8.027, -1.419], [-8.027, -4.013, -1.419], [-4.013, -4.013, -1.419], [-4.013, -10.033, 0.0], [-4.013, -6.02, 0.0], [-8.027, -10.033, 0.0], [-8.027, -6.02, 0.0], [-8.027, -2.007, 0.0], [-4.013, -2.007, 0.0], [-6.02, -2.007, 1.419], [-10.033, -10.033, 1.419], [-2.007, -2.007, 1.419], [-6.02, -10.033, 1.419], [-6.02, -6.02, 1.419], [-2.007, -6.02, 1.419], [-6.02, 0.0, 2.838], [-10.033, -8.027, 2.838], [-2.007, 0.0, 2.838], [-6.02, -8.027, 2.838], [-6.02, -4.013, 2.838], [-2.007, -4.013, 2.838], [-4.013, -4.013, 4.257], [-8.027, -12.04, 4.257], [-8.027, -4.013, 4.257], [-4.013, -12.04, 4.257], [-4.013, -8.027, 4.257], [-8.027, -8.027, 4.257], [-4.015, -2.0, 5.71], [-8.028, -10.036, 5.711], [-8.032, -2.005, 5.707], [-4.012, -10.042, 5.713], [-4.011, -6.02, 5.665], [-8.001, -6.02, 5.612], [-6.044, -6.018, 7.066], [-9.98, -6.025, 6.99], [-2.011, -1.985, 7.162], [-6.027, -2.005, 7.166], [-6.023, -10.048, 7.173], [-10.034, -10.065, 7.168], [-6.086, -4.078, 8.553], [-6.074, -7.962, 8.545], [-2.013, -4.096, 8.481], [-10.023, -7.955, 8.482], [-2.089, -0.009, 8.673], [-6.105, -0.014, 8.671], [-3.945, -4.619, 9.957], [-3.941, -7.453, 9.955], [-4.1, -0.245, 10.241], [-8.164, -4.037, 10.101], [-4.103, -11.837, 10.246], [-8.13, -8.015, 10.098], [-5.788, -9.165, 11.036], [-5.827, -3.029, 11.116], [-1.953, -1.832, 10.99], [-9.979, -10.232, 10.962], [-9.923, -6.037, 11.201], [-7.18, -6.02, 11.582], [-7.428, -1.298, 12.288], [-7.42, -10.798, 12.274], [-3.341, -8.374, 12.29], [-3.33, -3.72, 12.311], [-4.75, -6.051, 12.787], [-4.567, -11.016, 13.037], [-4.582, -1.071, 13.03], [-8.553, -8.358, 13.009], [-8.576, -3.725, 13.052], [-9.954, -10.648, 13.862], [-1.949, -1.431, 13.876], [-2.181, -6.059, 13.932], [-5.912, -8.532, 13.896], [-5.91, -3.552, 13.927], [-3.245, -8.432, 14.98], [-7.319, -6.043, 14.71], [-3.238, -3.671, 15.002], [-7.209, -1.236, 14.95], [-7.203, -10.863, 14.938], [-4.772, -6.06, 15.597], [-8.46, -3.641, 15.826], [-4.501, -1.251, 15.735], [-4.507, -10.855, 15.734], [-8.464, -8.43, 15.761], [-9.865, -10.854, 16.732], [-5.83, -8.432, 16.77], [-1.851, -6.034, 16.688], [-5.814, -3.673, 16.776], [-1.824, -1.254, 16.757], [-3.045, -8.479, 17.858], [-7.246, -6.054, 17.469], [-2.964, -3.616, 17.914], [-7.224, -1.222, 17.731], [-7.27, -10.882, 17.694], [-4.452, -1.263, 18.552], [-4.487, -10.831, 18.527], [-8.423, -8.447, 18.581], [-4.357, -6.045, 18.462], [-8.372, -3.645, 18.659]]}, "structure_relaxed_in_r2scan": {"lattice_angstrom": [[-8.027, 0.0, 0.0], [-4.013, -12.04, 0.0], [4.43, 4.205, 34.889]], "species": ["Pt", "Pt", "Pt", "Pt", "Pt", "Sc", "Sc", "Sc", "Sc", "Sc", "Pt", "Pt", "Pt", "Pt", "Pt", "Sc", "Sc", "Sc", "Sc", "Sc", "Ge", "Ge", "Ge", "Ge", "Ge", "Ge", "Ge", "Ge", "Ge", "Ge", "Ge", "Ge", "Ge", "Ge", "Ge", "Ge", "Ge", "Ge", "Ge", "Ge", "Ge", "Ge", "Ge", "Ge", "Ge", "Ge", "Ge", "Ge", "Ge", "Ge", "Ge", "Ge", "Ge", "Ge", "Ge", "Ge", "Ge", "Ge", "Ge", "Ge", "Ge", "Ge", "Ge", "Ge", "Ge", "Ge", "Ge", "Ge", "Ge", "Ge", "Ge", "Ge", "Ge", "Ge", "Ge", "Ge", "Ge", "Ge", "Ge", "Ge", "Ge", "Ge", "Ge", "Ge", "Ge", "Ge", "Ge", "Ge", "Ge", "Ge", "Ge", "Ge", "Ge", "Ge", "Ge", "Ge", "Ge", "Ge", "Ge", "Ge", "Ge", "Ge", "Ge", "Ge", "Ge", "Ge", "Ge", "Ge", "Ge", "Ge", "Ge", "Ge", "Ge", "Ge", "Ge", "Ge", "Sc", "Sc", "Sc", "Sc", "Sc", "Ge", "Pt", "Pt", "Pt", "Pt", "Sc", "Sc", "Sc", "Sc", "Sc", "Pt", "Pt", "Pt", "Pt", "Pt", "Sc", "Sc", "Sc", "Sc", "Sc", "Pt", "Pt", "Pt", "Pt", "Pt", "Sc", "Sc", "Sc", "Sc", "Sc", "Pt", "Pt", "Pt", "Pt", "Pt", "Sc", "Sc", "Sc", "Sc", "Sc"], "cartesian_positions_angstrom": [[-9.856, -7.854, -15.288], [-5.869, -0.54, -15.185], [-2.157, -3.213, -15.3], [-6.085, -10.225, -15.44], [-6.17, -5.233, -15.275], [-7.552, -2.872, -14.477], [-3.311, -0.802, -14.302], [-11.342, -10.222, -14.611], [-3.583, -5.582, -14.433], [-7.191, -7.732, -14.276], [-8.604, -10.134, -13.713], [-8.628, -5.514, -13.613], [-0.466, -0.455, -13.582], [-4.616, -3.144, -13.663], [-4.61, -8.157, -13.421], [-10.069, -7.884, -12.584], [-6.041, -10.537, -12.751], [-6.314, -4.494, -12.245], [-5.98, -0.003, -12.369], [-2.144, -3.841, -12.308], [-3.979, -1.718, -11.6], [-7.967, -2.111, -11.657], [-4.039, -6.14, -11.629], [-3.772, -9.92, -11.514], [-8.026, -9.345, -11.314], [-8.051, -6.538, -11.304], [-5.981, -1.986, -10.07], [-1.941, -1.973, -10.085], [-2.111, -6.121, -9.941], [-9.968, -9.939, -9.859], [-5.874, -9.964, -9.974], [-5.939, -6.124, -9.937], [-6.027, -4.013, -8.602], [-1.989, 0.012, -8.602], [-2.024, -3.994, -8.615], [-5.996, -0.022, -8.542], [-10.079, -8.005, -8.38], [-5.971, -8.057, -8.451], [-8.041, -4.019, -7.166], [-3.982, -0.011, -7.134], [0.002, -0.006, -7.136], [-4.017, -4.007, -7.155], [-8.016, -8.017, -7.071], [-4.025, -8.027, -6.984], [-8.018, -5.998, -5.684], [-8.027, -2.017, -5.706], [-4.018, -5.979, -5.666], [-4.009, -2.013, -5.697], [-8.02, -10.047, -5.688], [-4.018, -10.07, -5.661], [-6.02, -10.033, -4.257], [-6.02, -6.02, -4.257], [-10.033, -10.033, -4.257], [-2.007, -6.02, -4.257], [-2.007, -2.007, -4.257], [-6.02, -2.007, -4.257], [-6.02, -8.027, -2.838], [-6.02, -4.013, -2.838], [-10.033, -8.027, -2.838], [-2.007, -4.013, -2.838], [-2.007, 0.0, -2.838], [-6.02, 0.0, -2.838], [-4.013, -12.04, -1.419], [-4.013, -8.027, -1.419], [-8.027, -12.04, -1.419], [-8.027, -8.027, -1.419], [-8.027, -4.013, -1.419], [-4.013, -4.013, -1.419], [-4.013, -10.033, 0.0], [-4.013, -6.02, 0.0], [-8.027, -10.033, 0.0], [-8.027, -6.02, 0.0], [-8.027, -2.007, 0.0], [-4.013, -2.007, 0.0], [-6.02, -2.007, 1.419], [-10.033, -10.033, 1.419], [-2.007, -2.007, 1.419], [-6.02, -10.033, 1.419], [-6.02, -6.02, 1.419], [-2.007, -6.02, 1.419], [-6.02, 0.0, 2.838], [-10.033, -8.027, 2.838], [-2.007, 0.0, 2.838], [-6.02, -8.027, 2.838], [-6.02, -4.013, 2.838], [-2.007, -4.013, 2.838], [-4.013, -4.013, 4.257], [-8.027, -12.04, 4.257], [-8.027, -4.013, 4.257], [-4.013, -12.04, 4.257], [-4.013, -8.027, 4.257], [-8.027, -8.027, 4.257], [-4.026, -2.001, 5.709], [-8.036, -10.034, 5.707], [-8.037, -2.008, 5.705], [-4.024, -10.039, 5.714], [-4.018, -6.019, 5.662], [-7.995, -6.019, 5.603], [-6.048, -6.013, 7.067], [-9.978, -6.02, 6.964], [-2.02, -1.975, 7.145], [-6.038, -1.992, 7.159], [-6.035, -10.058, 7.162], [-10.042, -10.068, 7.155], [-6.094, -4.058, 8.535], [-6.084, -7.976, 8.519], [-2.01, -4.101, 8.463], [-10.019, -7.936, 8.463], [-2.111, -0.012, 8.676], [-6.126, -0.005, 8.672], [-3.965, -4.696, 9.914], [-3.964, -7.375, 9.912], [-4.138, -0.298, 10.242], [-8.171, -4.011, 10.117], [-4.132, -11.79, 10.252], [-8.133, -8.024, 10.104], [-5.754, -9.107, 11.095], [-5.785, -3.093, 11.173], [-1.968, -1.839, 11.014], [-9.968, -10.228, 10.995], [-9.896, -6.042, 11.222], [-7.14, -6.023, 11.592], [-7.436, -1.342, 12.217], [-7.424, -10.773, 12.216], [-3.324, -8.332, 12.269], [-3.323, -3.77, 12.297], [-4.762, -6.06, 12.881], [-4.545, -11.026, 13.048], [-4.574, -1.071, 13.043], [-8.538, -8.342, 13.025], [-8.569, -3.741, 13.068], [-9.942, -10.676, 13.862], [-1.946, -1.407, 13.868], [-2.176, -6.063, 13.955], [-5.915, -8.558, 13.884], [-5.924, -3.529, 13.935], [-3.232, -8.438, 14.967], [-7.329, -6.04, 14.779], [-3.227, -3.667, 14.993], [-7.217, -1.232, 14.93], [-7.214, -10.86, 14.911], [-4.763, -6.081, 15.671], [-8.472, -3.63, 15.862], [-4.534, -1.269, 15.758], [-4.534, -10.822, 15.76], [-8.506, -8.453, 15.816], [-9.855, -10.867, 16.737], [-5.826, -8.437, 16.782], [-1.845, -6.038, 16.693], [-5.8, -3.673, 16.78], [-1.806, -1.226, 16.756], [-3.002, -8.5, 17.834], [-7.23, -6.063, 17.494], [-2.915, -3.578, 17.844], [-7.184, -1.225, 17.696], [-7.232, -10.876, 17.645], [-4.437, -1.261, 18.573], [-4.458, -10.82, 18.555], [-8.388, -8.433, 18.594], [-4.343, -6.042, 18.483], [-8.326, -3.658, 18.643]]}}, {"contact_face": "(110)", "contact_strains_percent": [5.8, -0.2], "area_angstrom2": 96.6, "formula": "Ge96Pt36Sc38", "electron_barrier_eV": 0.39, "hole_barrier_eV": 0.27, "interface_energy_J_per_m2": 0.4, "k_mesh": [6, 2, 1], "largest_force_eV_per_angstrom": 0.088, "relaxation_settled": true, "thickest_mixed_layer_angstrom": 0.0, "contact_atoms": 74, "contact_atoms_over_3.6_angstrom_from_the_semiconductors": 48, "structure_from_the_learned_potential": {"lattice_angstrom": [[4.013, 4.013, 0.0], [-12.04, 12.04, 0.0], [-1.707, -1.732, 36.718]], "species": ["Sc", "Sc", "Sc", "Sc", "Pt", "Sc", "Pt", "Pt", "Pt", "Pt", "Sc", "Pt", "Pt", "Pt", "Pt", "Pt", "Sc", "Sc", "Sc", "Pt", "Pt", "Sc", "Sc", "Sc", "Sc", "Ge", "Ge", "Ge", "Ge", "Ge", "Ge", "Ge", "Ge", "Ge", "Ge", "Ge", "Ge", "Ge", "Ge", "Ge", "Ge", "Ge", "Ge", "Ge", "Ge", "Ge", "Ge", "Ge", "Ge", "Ge", "Ge", "Ge", "Ge", "Ge", "Ge", "Ge", "Ge", "Ge", "Ge", "Ge", "Ge", "Ge", "Ge", "Ge", "Ge", "Ge", "Ge", "Ge", "Ge", "Ge", "Ge", "Ge", "Ge", "Ge", "Ge", "Ge", "Ge", "Ge", "Ge", "Ge", "Ge", "Ge", "Ge", "Ge", "Ge", "Ge", "Ge", "Ge", "Ge", "Ge", "Ge", "Ge", "Ge", "Ge", "Ge", "Ge", "Ge", "Ge", "Ge", "Ge", "Ge", "Ge", "Ge", "Ge", "Ge", "Ge", "Ge", "Ge", "Ge", "Ge", "Ge", "Ge", "Ge", "Ge", "Ge", "Ge", "Ge", "Ge", "Ge", "Ge", "Ge", "Sc", "Sc", "Sc", "Sc", "Pt", "Pt", "Sc", "Sc", "Pt", "Sc", "Pt", "Pt", "Pt", "Pt", "Sc", "Pt", "Pt", "Pt", "Pt", "Sc", "Pt", "Sc", "Sc", "Sc", "Sc", "Sc", "Pt", "Sc", "Pt", "Sc", "Pt", "Sc", "Pt", "Sc", "Pt", "Sc", "Pt", "Sc", "Pt", "Sc", "Pt", "Sc", "Pt", "Sc", "Pt", "Sc", "Pt", "Sc", "Pt"], "cartesian_positions_angstrom": [[0.964, 1.546, -14.328], [-7.495, 13.013, -14.566], [-5.245, 6.761, -14.408], [1.402, 5.838, -14.342], [-3.099, 8.619, -14.222], [-1.966, 6.258, -14.241], [-9.69, 11.203, -14.294], [3.017, 3.511, -14.326], [-6.638, 10.479, -14.172], [-0.598, 3.873, -14.221], [-4.255, 12.221, -14.045], [-4.01, 4.242, -14.093], [-9.182, 13.41, -12.382], [-0.94, 1.662, -12.286], [-2.777, 10.788, -12.244], [-6.056, 13.185, -12.194], [-5.08, 9.208, -12.339], [-2.23, 4.114, -11.917], [-7.344, 15.586, -11.942], [-0.01, 5.98, -11.925], [-3.894, 6.449, -11.913], [-8.012, 11.032, -11.928], [-1.711, 8.269, -11.846], [1.206, 3.5, -11.805], [-4.306, 12.007, -10.527], [-1.97, 6.128, -10.144], [1.876, 5.927, -10.141], [-5.657, 6.329, -10.046], [-9.156, 13.886, -9.95], [-6.287, 10.063, -9.925], [-6.506, 13.926, -9.786], [-2.003, 4.017, -8.7], [-1.923, 8.163, -8.677], [2.043, 3.94, -8.664], [-9.983, 12.012, -8.523], [-5.967, 8.142, -8.45], [-6.144, 11.956, -8.326], [0.013, 3.994, -7.224], [-3.974, 4.022, -7.19], [4.009, 4.098, -7.154], [-3.904, 8.062, -7.14], [-4.004, 11.998, -7.062], [-8.117, 11.99, -6.936], [-8.033, 9.971, -5.619], [-8.033, 14.106, -5.687], [-3.994, 6.019, -5.721], [-4.001, 10.006, -5.656], [-0.013, 2.051, -5.694], [0.006, 6.012, -5.741], [-2.007, 10.033, -4.257], [-6.02, 10.033, -4.257], [2.007, 6.02, -4.257], [-2.007, 6.02, -4.257], [-6.02, 14.047, -4.257], [2.007, 2.007, -4.257], [-6.02, 8.027, -2.838], [-6.02, 12.04, -2.838], [-2.007, 4.013, -2.838], [-2.007, 8.027, -2.838], [-10.033, 12.04, -2.838], [2.007, 4.013, -2.838], [0.0, 8.027, -1.419], [-4.013, 8.027, -1.419], [4.013, 4.013, -1.419], [0.0, 4.013, -1.419], [-4.013, 12.04, -1.419], [-8.027, 12.04, -1.419], [-4.013, 6.02, 0.0], [-4.013, 10.033, 0.0], [0.0, 2.007, 0.0], [0.0, 6.02, 0.0], [-8.027, 10.033, 0.0], [-8.027, 14.047, 0.0], [2.007, 6.02, 1.419], [-2.007, 6.02, 1.419], [-6.02, 14.047, 1.419], [2.007, 2.007, 1.419], [-2.007, 10.033, 1.419], [-6.02, 10.033, 1.419], [-2.007, 4.013, 2.838], [-2.007, 8.027, 2.838], [-10.033, 12.04, 2.838], [2.007, 4.013, 2.838], [-6.02, 8.027, 2.838], [-6.02, 12.04, 2.838], [4.013, 4.013, 4.257], [0.0, 4.013, 4.257], [-4.013, 12.04, 4.257], [-8.027, 12.04, 4.257], [0.0, 8.027, 4.257], [-4.013, 8.027, 4.257], [-0.037, 2.01, 5.703], [0.026, 6.018, 5.718], [-8.08, 10.026, 5.655], [-8.068, 14.061, 5.688], [-3.952, 6.024, 5.689], [-3.992, 10.02, 5.657], [-6.045, 9.957, 6.996], [-1.966, 10.001, 7.06], [-10.078, 10.083, 7.105], [1.96, 2.053, 7.127], [-1.959, 6.015, 7.177], [2.009, 6.009, 7.209], [-6.127, 11.965, 8.339], [-6.021, 7.981, 8.463], [-1.901, 8.071, 8.57], [-10.054, 12.114, 8.568], [-1.982, 4.021, 8.647], [1.999, 3.984, 8.669], [-4.151, 11.935, 9.726], [-3.976, 8.134, 9.866], [-7.994, 11.988, 9.93], [-8.002, 15.962, 10.083], [-3.951, 4.157, 10.125], [-0.013, 4.011, 10.147], [-8.543, 9.891, 11.18], [-4.299, 10.055, 11.334], [-7.169, 13.868, 11.356], [-3.65, 6.34, 11.482], [-0.127, 1.89, 11.56], [-0.001, 6.134, 11.59], [-6.327, 7.986, 11.934], [3.227, 3.486, 13.239], [-6.007, 11.03, 13.342], [-3.721, 4.268, 13.269], [-1.902, 6.455, 13.373], [1.995, 5.958, 13.33], [-0.238, 4.085, 13.313], [-9.34, 11.59, 13.343], [-8.085, 9.188, 13.583], [-3.105, 9.205, 13.766], [-4.816, 6.777, 13.671], [1.084, 1.66, 13.697], [-7.178, 13.407, 13.793], [-2.038, 4.242, 15.505], [-6.32, 8.228, 15.442], [-4.602, 10.551, 15.601], [1.392, 3.828, 15.639], [-10.929, 11.542, 15.763], [-7.69, 11.171, 15.714], [0.047, 6.194, 15.584], [-1.159, 8.541, 15.613], [-0.601, 1.803, 15.733], [-3.353, 6.796, 15.891], [-5.528, 13.06, 15.956], [-9.039, 13.56, 15.779], [-3.641, 4.579, 17.912], [-1.477, 6.503, 17.924], [-0.27, 4.062, 17.924], [-2.371, 2.104, 17.957], [-2.801, 9.6, 17.648], [-5.039, 7.748, 17.96], [-9.22, 11.184, 18.165], [-7.391, 13.396, 17.997], [-6.093, 10.311, 17.89], [-7.976, 8.156, 18.082], [3.24, 3.737, 17.916], [1.284, 1.641, 17.97], [-0.006, 6.392, 20.236], [-2.11, 4.472, 20.194], [-0.54, 1.995, 20.161], [1.563, 3.931, 20.139], [-3.28, 7.074, 19.992], [-5.304, 5.123, 20.069], [-5.836, 12.597, 20.186], [-7.457, 10.28, 20.202], [-6.483, 7.778, 20.478], [-4.379, 9.799, 20.072], [-9.053, 13.583, 20.19], [-11.145, 11.626, 20.146]]}, "structure_relaxed_in_r2scan": {"lattice_angstrom": [[4.013, 4.013, 0.0], [-12.04, 12.04, 0.0], [-1.68, -1.642, 36.67]], "species": ["Sc", "Sc", "Sc", "Sc", "Pt", "Sc", "Pt", "Pt", "Pt", "Pt", "Sc", "Pt", "Pt", "Pt", "Pt", "Pt", "Sc", "Sc", "Sc", "Pt", "Pt", "Sc", "Sc", "Sc", "Sc", "Ge", "Ge", "Ge", "Ge", "Ge", "Ge", "Ge", "Ge", "Ge", "Ge", "Ge", "Ge", "Ge", "Ge", "Ge", "Ge", "Ge", "Ge", "Ge", "Ge", "Ge", "Ge", "Ge", "Ge", "Ge", "Ge", "Ge", "Ge", "Ge", "Ge", "Ge", "Ge", "Ge", "Ge", "Ge", "Ge", "Ge", "Ge", "Ge", "Ge", "Ge", "Ge", "Ge", "Ge", "Ge", "Ge", "Ge", "Ge", "Ge", "Ge", "Ge", "Ge", "Ge", "Ge", "Ge", "Ge", "Ge", "Ge", "Ge", "Ge", "Ge", "Ge", "Ge", "Ge", "Ge", "Ge", "Ge", "Ge", "Ge", "Ge", "Ge", "Ge", "Ge", "Ge", "Ge", "Ge", "Ge", "Ge", "Ge", "Ge", "Ge", "Ge", "Ge", "Ge", "Ge", "Ge", "Ge", "Ge", "Ge", "Ge", "Ge", "Ge", "Ge", "Ge", "Ge", "Ge", "Sc", "Sc", "Sc", "Sc", "Pt", "Pt", "Sc", "Sc", "Pt", "Sc", "Pt", "Pt", "Pt", "Pt", "Sc", "Pt", "Pt", "Pt", "Pt", "Sc", "Pt", "Sc", "Sc", "Sc", "Sc", "Sc", "Pt", "Sc", "Pt", "Sc", "Pt", "Sc", "Pt", "Sc", "Pt", "Sc", "Pt", "Sc", "Pt", "Sc", "Pt", "Sc", "Pt", "Sc", "Pt", "Sc", "Pt", "Sc", "Pt"], "cartesian_positions_angstrom": [[0.973, 1.506, -14.302], [-7.526, 12.956, -14.518], [-5.265, 6.808, -14.398], [1.454, 5.878, -14.284], [-3.105, 8.665, -14.254], [-1.929, 6.289, -14.246], [-9.716, 11.163, -14.272], [2.98, 3.524, -14.266], [-6.654, 10.378, -14.187], [-0.503, 3.9, -14.18], [-4.325, 12.132, -14.039], [-3.992, 4.301, -14.114], [-9.166, 13.39, -12.328], [-0.888, 1.698, -12.223], [-2.814, 10.771, -12.23], [-6.094, 13.197, -12.16], [-5.082, 9.201, -12.293], [-2.231, 4.145, -11.931], [-7.325, 15.608, -11.886], [-0.024, 6.016, -11.904], [-3.91, 6.494, -11.87], [-7.984, 10.976, -11.936], [-1.714, 8.286, -11.863], [1.24, 3.54, -11.783], [-4.356, 11.985, -10.51], [-1.985, 6.136, -10.114], [1.861, 5.96, -10.111], [-5.715, 6.314, -10.032], [-9.148, 13.894, -9.912], [-6.336, 10.036, -9.896], [-6.541, 13.906, -9.735], [-2.008, 4.038, -8.658], [-1.946, 8.155, -8.646], [2.04, 3.96, -8.629], [-9.986, 12.012, -8.503], [-5.972, 8.116, -8.425], [-6.154, 11.925, -8.291], [0.009, 4.002, -7.196], [-3.991, 4.019, -7.168], [4.013, 4.095, -7.132], [-3.918, 8.045, -7.109], [-4.005, 11.991, -7.044], [-8.125, 11.997, -6.916], [-8.036, 9.971, -5.616], [-8.036, 14.107, -5.677], [-3.999, 6.01, -5.706], [-4.001, 10.0, -5.646], [-0.01, 2.05, -5.682], [0.007, 6.015, -5.728], [-2.007, 10.033, -4.257], [-6.02, 10.033, -4.257], [2.007, 6.02, -4.257], [-2.007, 6.02, -4.257], [-6.02, 14.047, -4.257], [2.007, 2.007, -4.257], [-6.02, 8.027, -2.838], [-6.02, 12.04, -2.838], [-2.007, 4.013, -2.838], [-2.007, 8.027, -2.838], [-10.033, 12.04, -2.838], [2.007, 4.013, -2.838], [0.0, 8.027, -1.419], [-4.013, 8.027, -1.419], [4.013, 4.013, -1.419], [0.0, 4.013, -1.419], [-4.013, 12.04, -1.419], [-8.027, 12.04, -1.419], [-4.013, 6.02, 0.0], [-4.013, 10.033, 0.0], [0.0, 2.007, 0.0], [0.0, 6.02, 0.0], [-8.027, 10.033, 0.0], [-8.027, 14.047, 0.0], [2.007, 6.02, 1.419], [-2.007, 6.02, 1.419], [-6.02, 14.047, 1.419], [2.007, 2.007, 1.419], [-2.007, 10.033, 1.419], [-6.02, 10.033, 1.419], [-2.007, 4.013, 2.838], [-2.007, 8.027, 2.838], [-10.033, 12.04, 2.838], [2.007, 4.013, 2.838], [-6.02, 8.027, 2.838], [-6.02, 12.04, 2.838], [4.013, 4.013, 4.257], [0.0, 4.013, 4.257], [-4.013, 12.04, 4.257], [-8.027, 12.04, 4.257], [0.0, 8.027, 4.257], [-4.013, 8.027, 4.257], [-0.028, 2.009, 5.691], [0.022, 6.017, 5.704], [-8.07, 10.026, 5.648], [-8.055, 14.062, 5.677], [-3.963, 6.024, 5.674], [-3.994, 10.02, 5.651], [-6.041, 9.965, 6.993], [-1.97, 9.998, 7.048], [-10.066, 10.089, 7.091], [1.974, 2.05, 7.101], [-1.971, 6.01, 7.146], [2.013, 6.013, 7.176], [-6.119, 11.981, 8.317], [-6.009, 7.982, 8.444], [-1.908, 8.056, 8.534], [-10.033, 12.115, 8.543], [-1.991, 4.019, 8.607], [2.005, 3.991, 8.627], [-4.145, 11.923, 9.692], [-3.97, 8.12, 9.846], [-7.978, 12.001, 9.91], [-7.994, 15.983, 10.038], [-3.962, 4.148, 10.081], [-0.009, 4.035, 10.09], [-8.556, 9.884, 11.139], [-4.333, 10.05, 11.308], [-7.142, 13.883, 11.324], [-3.699, 6.327, 11.468], [-0.122, 1.921, 11.518], [-0.004, 6.138, 11.551], [-6.35, 7.982, 11.92], [3.267, 3.522, 13.216], [-5.931, 10.97, 13.406], [-3.717, 4.286, 13.272], [-1.9, 6.495, 13.339], [1.985, 5.961, 13.294], [-0.23, 4.096, 13.306], [-9.294, 11.632, 13.278], [-8.089, 9.225, 13.565], [-3.073, 9.183, 13.693], [-4.831, 6.77, 13.657], [1.131, 1.678, 13.636], [-7.126, 13.392, 13.741], [-1.992, 4.233, 15.493], [-6.346, 8.15, 15.434], [-4.539, 10.409, 15.662], [1.462, 3.86, 15.593], [-10.968, 11.544, 15.704], [-7.693, 11.189, 15.697], [0.036, 6.246, 15.577], [-1.129, 8.633, 15.658], [-0.558, 1.828, 15.686], [-3.326, 6.874, 15.875], [-5.501, 13.018, 15.933], [-9.034, 13.554, 15.733], [-3.573, 4.615, 17.905], [-1.491, 6.577, 17.94], [-0.22, 4.114, 17.871], [-2.303, 2.134, 17.887], [-2.726, 9.615, 17.756], [-4.989, 7.888, 17.909], [-9.273, 11.19, 18.108], [-7.409, 13.362, 17.95], [-6.143, 10.377, 17.864], [-7.969, 8.156, 18.052], [3.242, 3.738, 17.903], [1.257, 1.678, 17.92], [0.096, 6.45, 20.201], [-1.89, 4.464, 20.161], [-0.51, 2.007, 20.145], [1.53, 3.97, 20.125], [-3.297, 7.074, 19.982], [-5.23, 4.979, 20.119], [-5.885, 12.641, 20.163], [-7.529, 10.292, 20.149], [-6.506, 7.811, 20.408], [-4.51, 9.884, 20.112], [-9.064, 13.598, 20.168], [-11.12, 11.636, 20.127]]}}, {"contact_face": "(100)", "contact_strains_percent": [-3.4, -3.4], "area_angstrom2": 80.5, "formula": "Ge77Pt32Sc35", "electron_barrier_eV": 0.35, "hole_barrier_eV": 0.3, "interface_energy_J_per_m2": 0.6, "k_mesh": [4, 4, 1], "largest_force_eV_per_angstrom": 0.06, "relaxation_settled": true, "thickest_mixed_layer_angstrom": 0.4, "contact_atoms": 67, "contact_atoms_over_3.6_angstrom_from_the_semiconductors": 43, "structure_from_the_learned_potential": {"lattice_angstrom": [[4.013, 8.027, 0.0], [-8.027, 4.013, 0.0], [0.106, -4.071, 36.449]], "species": ["Pt", "Pt", "Pt", "Pt", "Pt", "Pt", "Pt", "Pt", "Sc", "Sc", "Ge", "Sc", "Sc", "Sc", "Sc", "Ge", "Ge", "Ge", "Ge", "Ge", "Ge", "Ge", "Ge", "Ge", "Ge", "Ge", "Ge", "Ge", "Ge", "Ge", "Ge", "Ge", "Ge", "Ge", "Ge", "Ge", "Ge", "Ge", "Ge", "Ge", "Ge", "Ge", "Ge", "Ge", "Ge", "Ge", "Ge", "Ge", "Ge", "Ge", "Ge", "Ge", "Ge", "Ge", "Ge", "Ge", "Ge", "Ge", "Ge", "Ge", "Ge", "Ge", "Ge", "Ge", "Ge", "Ge", "Ge", "Ge", "Ge", "Ge", "Ge", "Ge", "Ge", "Ge", "Ge", "Ge", "Ge", "Ge", "Ge", "Ge", "Ge", "Ge", "Ge", "Ge", "Ge", "Ge", "Ge", "Ge", "Ge", "Ge", "Sc", "Sc", "Sc", "Sc", "Ge", "Sc", "Pt", "Pt", "Pt", "Pt", "Pt", "Pt", "Pt", "Pt", "Sc", "Sc", "Sc", "Sc", "Sc", "Sc", "Sc", "Sc", "Pt", "Pt", "Pt", "Pt", "Pt", "Pt", "Pt", "Pt", "Sc", "Sc", "Sc", "Sc", "Sc", "Sc", "Sc", "Sc", "Pt", "Pt", "Pt", "Pt", "Pt", "Pt", "Pt", "Pt", "Sc", "Sc", "Sc", "Sc", "Sc", "Sc", "Sc", "Sc"], "cartesian_positions_angstrom": [[-6.482, 4.598, -12.46], [-2.71, 2.348, -12.512], [-5.278, 8.598, -12.567], [1.869, 7.379, -12.513], [0.123, 3.383, -12.526], [-1.105, 6.975, -12.238], [-1.581, 9.86, -12.229], [-3.927, 6.044, -12.236], [0.771, 5.456, -10.85], [-6.208, 6.461, -10.594], [-1.165, 2.356, -10.477], [3.825, 7.73, -10.634], [0.392, 8.634, -10.534], [-3.987, 3.89, -10.724], [-3.393, 8.332, -10.863], [-1.935, 6.126, -10.002], [-1.887, 10.196, -9.685], [-1.885, 4.021, -8.638], [-6.032, 4.411, -8.582], [1.958, 7.152, -8.598], [2.076, 4.501, -8.541], [-1.979, 8.046, -8.343], [-3.997, 4.03, -7.187], [3.972, 7.97, -7.206], [0.076, 4.031, -7.115], [0.11, 7.951, -7.084], [-4.039, 8.082, -7.028], [0.022, 10.034, -5.719], [-4.011, 6.009, -5.692], [-3.988, 10.081, -5.646], [-0.028, 1.973, -5.739], [-0.017, 5.987, -5.635], [2.007, 6.02, -4.257], [-2.007, 2.007, -4.257], [-2.007, 6.02, -4.257], [-2.007, 10.033, -4.257], [-6.02, 6.02, -4.257], [2.007, 8.027, -2.838], [-2.007, 4.013, -2.838], [-2.007, 8.027, -2.838], [-6.02, 4.013, -2.838], [-6.02, 8.027, -2.838], [-4.013, 8.027, -1.419], [0.0, 0.0, -1.419], [0.0, 4.013, -1.419], [0.0, 8.027, -1.419], [-4.013, 4.013, -1.419], [-4.013, 10.033, 0.0], [0.0, 2.007, 0.0], [0.0, 6.02, 0.0], [0.0, 10.033, 0.0], [-4.013, 6.02, 0.0], [-2.007, 6.02, 1.419], [-2.007, 10.033, 1.419], [-6.02, 6.02, 1.419], [2.007, 6.02, 1.419], [-2.007, 2.007, 1.419], [-2.007, 8.027, 2.838], [-6.02, 4.013, 2.838], [-6.02, 8.027, 2.838], [2.007, 8.027, 2.838], [-2.007, 4.013, 2.838], [0.0, 4.013, 4.257], [0.0, 8.027, 4.257], [-4.013, 4.013, 4.257], [-4.013, 8.027, 4.257], [0.0, 0.0, 4.257], [-0.052, 6.02, 5.664], [0.055, 10.032, 5.678], [-4.066, 6.013, 5.7], [-3.992, 10.032, 5.682], [0.002, 2.014, 5.706], [1.97, 5.983, 7.029], [-1.939, 10.054, 7.08], [-2.059, 6.009, 7.112], [-1.982, 2.019, 7.169], [-6.052, 6.008, 7.181], [-2.047, 8.048, 8.496], [2.102, 7.944, 8.49], [-5.979, 8.065, 8.547], [-6.086, 3.97, 8.598], [-2.025, 4.051, 8.607], [-4.008, 8.675, 9.919], [0.056, 7.921, 9.826], [-4.052, 11.265, 9.988], [-4.072, 4.172, 10.026], [0.043, 4.067, 10.006], [-0.153, 9.986, 11.305], [0.157, 2.065, 11.448], [0.116, 5.984, 11.609], [-1.955, 7.975, 11.714], [-6.311, 3.712, 12.133], [2.13, 8.277, 11.973], [-2.163, 3.68, 12.185], [-3.981, 6.06, 11.992], [-5.174, 8.877, 12.483], [-6.151, 6.557, 13.15], [-1.762, 5.905, 13.576], [0.287, 9.526, 13.785], [-4.115, 11.256, 13.94], [1.107, 6.598, 13.882], [-0.835, 2.054, 13.866], [-2.872, 8.7, 14.022], [-4.431, 4.404, 13.92], [2.113, 8.396, 15.685], [-4.868, 9.443, 15.701], [-1.724, 10.568, 15.448], [-0.844, 7.541, 15.53], [0.256, 4.324, 14.933], [-6.808, 5.365, 15.483], [-3.873, 6.558, 15.362], [-2.64, 3.418, 15.504], [-0.728, 2.478, 17.22], [-3.684, 11.482, 17.27], [-4.734, 4.531, 17.154], [0.205, 9.634, 17.289], [0.966, 6.154, 17.046], [-5.939, 7.406, 17.202], [-2.704, 8.609, 17.33], [-1.813, 5.427, 17.088], [2.228, 8.423, 18.882], [-4.863, 9.507, 18.926], [-1.741, 10.563, 19.022], [-0.692, 7.443, 18.886], [0.189, 4.463, 19.01], [-6.794, 5.463, 18.95], [-3.782, 6.535, 18.809], [-2.775, 3.557, 18.923], [-0.912, 2.338, 20.558], [-3.899, 11.446, 20.722], [-4.762, 4.679, 20.7], [0.344, 9.445, 20.605], [1.366, 6.512, 20.798], [-5.733, 7.5, 20.644], [-2.75, 8.471, 20.542], [-1.854, 5.639, 20.666], [2.206, 8.617, 22.763], [-4.674, 9.333, 22.404], [-1.722, 10.507, 22.239], [-0.627, 7.538, 22.305], [0.146, 4.505, 22.294], [-6.963, 5.512, 22.224], [-3.714, 6.502, 22.655], [-2.789, 3.599, 22.279]]}, "structure_relaxed_in_r2scan": {"lattice_angstrom": [[4.013, 8.027, 0.0], [-8.027, 4.013, 0.0], [0.082, -4.088, 36.418]], "species": ["Pt", "Pt", "Pt", "Pt", "Pt", "Pt", "Pt", "Pt", "Sc", "Sc", "Ge", "Sc", "Sc", "Sc", "Sc", "Ge", "Ge", "Ge", "Ge", "Ge", "Ge", "Ge", "Ge", "Ge", "Ge", "Ge", "Ge", "Ge", "Ge", "Ge", "Ge", "Ge", "Ge", "Ge", "Ge", "Ge", "Ge", "Ge", "Ge", "Ge", "Ge", "Ge", "Ge", "Ge", "Ge", "Ge", "Ge", "Ge", "Ge", "Ge", "Ge", "Ge", "Ge", "Ge", "Ge", "Ge", "Ge", "Ge", "Ge", "Ge", "Ge", "Ge", "Ge", "Ge", "Ge", "Ge", "Ge", "Ge", "Ge", "Ge", "Ge", "Ge", "Ge", "Ge", "Ge", "Ge", "Ge", "Ge", "Ge", "Ge", "Ge", "Ge", "Ge", "Ge", "Ge", "Ge", "Ge", "Ge", "Ge", "Ge", "Sc", "Sc", "Sc", "Sc", "Ge", "Sc", "Pt", "Pt", "Pt", "Pt", "Pt", "Pt", "Pt", "Pt", "Sc", "Sc", "Sc", "Sc", "Sc", "Sc", "Sc", "Sc", "Pt", "Pt", "Pt", "Pt", "Pt", "Pt", "Pt", "Pt", "Sc", "Sc", "Sc", "Sc", "Sc", "Sc", "Sc", "Sc", "Pt", "Pt", "Pt", "Pt", "Pt", "Pt", "Pt", "Pt", "Sc", "Sc", "Sc", "Sc", "Sc", "Sc", "Sc", "Sc"], "cartesian_positions_angstrom": [[-6.49, 4.599, -12.467], [-2.673, 2.42, -12.512], [-5.257, 8.611, -12.565], [1.918, 7.406, -12.556], [0.106, 3.416, -12.497], [-1.044, 6.976, -12.224], [-1.542, 9.907, -12.224], [-3.859, 6.056, -12.124], [0.796, 5.466, -10.858], [-6.17, 6.47, -10.608], [-1.158, 2.388, -10.459], [3.825, 7.745, -10.655], [0.445, 8.655, -10.578], [-4.036, 3.872, -10.73], [-3.359, 8.419, -10.915], [-2.04, 6.115, -10.057], [-1.928, 10.197, -9.629], [-1.888, 4.038, -8.646], [-6.028, 4.414, -8.557], [1.951, 7.146, -8.569], [2.054, 4.522, -8.489], [-2.013, 8.007, -8.359], [-3.987, 4.03, -7.168], [3.966, 7.961, -7.183], [0.05, 4.033, -7.095], [0.084, 7.937, -7.08], [-4.05, 8.067, -7.015], [0.02, 10.029, -5.72], [-4.011, 6.002, -5.681], [-3.99, 10.063, -5.641], [-0.03, 1.971, -5.728], [-0.019, 5.984, -5.628], [2.007, 6.02, -4.257], [-2.007, 2.007, -4.257], [-2.007, 6.02, -4.257], [-2.007, 10.033, -4.257], [-6.02, 6.02, -4.257], [2.007, 8.027, -2.838], [-2.007, 4.013, -2.838], [-2.007, 8.027, -2.838], [-6.02, 4.013, -2.838], [-6.02, 8.027, -2.838], [-4.013, 8.027, -1.419], [0.0, 0.0, -1.419], [0.0, 4.013, -1.419], [0.0, 8.027, -1.419], [-4.013, 4.013, -1.419], [-4.013, 10.033, 0.0], [0.0, 2.007, 0.0], [0.0, 6.02, 0.0], [0.0, 10.033, 0.0], [-4.013, 6.02, 0.0], [-2.007, 6.02, 1.419], [-2.007, 10.033, 1.419], [-6.02, 6.02, 1.419], [2.007, 6.02, 1.419], [-2.007, 2.007, 1.419], [-2.007, 8.027, 2.838], [-6.02, 4.013, 2.838], [-6.02, 8.027, 2.838], [2.007, 8.027, 2.838], [-2.007, 4.013, 2.838], [0.0, 4.013, 4.257], [0.0, 8.027, 4.257], [-4.013, 4.013, 4.257], [-4.013, 8.027, 4.257], [0.0, 0.0, 4.257], [-0.053, 6.023, 5.661], [0.042, 10.034, 5.676], [-4.053, 6.008, 5.691], [-4.0, 10.031, 5.68], [-0.002, 2.016, 5.699], [1.964, 5.998, 7.028], [-1.951, 10.054, 7.077], [-2.057, 6.009, 7.111], [-1.991, 2.034, 7.154], [-6.048, 6.006, 7.156], [-2.06, 8.05, 8.478], [2.101, 7.968, 8.475], [-5.988, 8.066, 8.514], [-6.089, 3.974, 8.58], [-2.022, 4.053, 8.603], [-4.031, 8.738, 9.857], [0.053, 7.913, 9.82], [-4.059, 11.261, 9.951], [-4.079, 4.2, 10.034], [0.055, 4.085, 9.999], [-0.173, 9.972, 11.303], [0.177, 2.068, 11.41], [0.122, 5.992, 11.603], [-2.0, 7.962, 11.64], [-6.268, 3.712, 12.11], [2.152, 8.301, 11.97], [-2.151, 3.709, 12.124], [-3.963, 6.052, 12.054], [-5.133, 8.833, 12.487], [-6.17, 6.548, 13.147], [-1.72, 5.896, 13.566], [0.301, 9.569, 13.812], [-4.087, 11.284, 13.898], [1.12, 6.56, 13.855], [-0.803, 2.14, 13.828], [-2.843, 8.681, 13.996], [-4.45, 4.435, 13.968], [2.16, 8.443, 15.603], [-4.858, 9.442, 15.647], [-1.736, 10.563, 15.446], [-0.817, 7.548, 15.504], [0.281, 4.341, 15.068], [-6.778, 5.383, 15.486], [-3.839, 6.579, 15.39], [-2.62, 3.456, 15.496], [-0.708, 2.472, 17.218], [-3.757, 11.458, 17.234], [-4.725, 4.494, 17.134], [0.213, 9.571, 17.233], [1.052, 6.306, 17.057], [-5.87, 7.457, 17.235], [-2.734, 8.553, 17.291], [-1.754, 5.467, 17.105], [2.228, 8.427, 18.88], [-4.835, 9.492, 18.928], [-1.757, 10.532, 18.97], [-0.704, 7.46, 18.895], [0.223, 4.499, 18.95], [-6.797, 5.447, 18.9], [-3.788, 6.5, 18.83], [-2.774, 3.532, 18.879], [-0.862, 2.41, 20.476], [-3.846, 11.451, 20.68], [-4.797, 4.58, 20.667], [0.333, 9.487, 20.566], [1.398, 6.542, 20.79], [-5.77, 7.464, 20.59], [-2.747, 8.443, 20.514], [-1.867, 5.562, 20.608], [2.19, 8.628, 22.68], [-4.676, 9.32, 22.364], [-1.73, 10.489, 22.247], [-0.644, 7.528, 22.245], [0.157, 4.53, 22.266], [-6.974, 5.512, 22.198], [-3.721, 6.47, 22.572], [-2.78, 3.565, 22.263]]}}, {"contact_face": "(110)", "contact_strains_percent": [5.8, -0.2], "area_angstrom2": 96.6, "formula": "Ge90Pt36Sc39", "electron_barrier_eV": 0.3, "hole_barrier_eV": 0.35, "interface_energy_J_per_m2": 0.65, "k_mesh": [4, 2, 1], "largest_force_eV_per_angstrom": 0.051, "relaxation_settled": true, "thickest_mixed_layer_angstrom": 0.2, "contact_atoms": 75, "contact_atoms_over_3.6_angstrom_from_the_semiconductors": 48, "structure_from_the_learned_potential": {"lattice_angstrom": [[8.027, 0.0, 0.0], [0.0, 12.04, 0.0], [2.207, -3.821, 35.657]], "species": ["Sc", "Sc", "Sc", "Sc", "Sc", "Pt", "Sc", "Pt", "Pt", "Pt", "Pt", "Pt", "Pt", "Sc", "Pt", "Pt", "Pt", "Pt", "Sc", "Sc", "Pt", "Sc", "Sc", "Sc", "Sc", "Sc", "Ge", "Ge", "Ge", "Ge", "Ge", "Ge", "Ge", "Ge", "Ge", "Ge", "Ge", "Ge", "Ge", "Ge", "Ge", "Ge", "Ge", "Ge", "Ge", "Ge", "Ge", "Ge", "Ge", "Ge", "Ge", "Ge", "Ge", "Ge", "Ge", "Ge", "Ge", "Ge", "Ge", "Ge", "Ge", "Ge", "Ge", "Ge", "Ge", "Ge", "Ge", "Ge", "Ge", "Ge", "Ge", "Ge", "Ge", "Ge", "Ge", "Ge", "Ge", "Ge", "Ge", "Ge", "Ge", "Ge", "Ge", "Ge", "Ge", "Ge", "Ge", "Ge", "Ge", "Ge", "Ge", "Ge", "Ge", "Ge", "Ge", "Ge", "Ge", "Ge", "Ge", "Ge", "Ge", "Ge", "Ge", "Ge", "Ge", "Ge", "Ge", "Ge", "Ge", "Ge", "Sc", "Ge", "Ge", "Ge", "Ge", "Ge", "Ge", "Sc", "Sc", "Sc", "Sc", "Sc", "Pt", "Pt", "Pt", "Pt", "Pt", "Sc", "Pt", "Pt", "Pt", "Pt", "Pt", "Pt", "Sc", "Pt", "Sc", "Sc", "Sc", "Sc", "Sc", "Sc", "Pt", "Sc", "Pt", "Sc", "Pt", "Sc", "Pt", "Sc", "Pt", "Sc", "Pt", "Sc", "Pt", "Sc", "Pt", "Sc", "Pt", "Sc", "Pt", "Sc", "Pt", "Sc", "Pt"], "cartesian_positions_angstrom": [[5.662, 2.227, -14.772], [2.793, 4.21, -14.762], [5.416, 8.089, -14.615], [0.083, 6.323, -14.525], [2.961, 10.197, -14.531], [5.531, 5.246, -14.593], [0.199, 0.082, -14.309], [0.082, 3.571, -14.539], [0.34, 9.157, -14.459], [2.931, 1.155, -14.453], [2.746, 7.238, -14.466], [5.466, 11.566, -14.316], [4.239, 3.277, -12.771], [6.72, 10.016, -12.489], [6.738, 7.264, -12.403], [6.838, 1.548, -12.409], [4.075, 9.012, -12.391], [1.514, 5.132, -12.459], [1.501, 2.381, -12.447], [4.11, 6.172, -12.323], [1.491, 10.67, -12.23], [6.867, 4.344, -12.134], [4.165, 0.439, -12.002], [1.364, 7.991, -11.966], [0.067, 0.106, -10.499], [3.964, 3.736, -10.24], [5.833, 6.168, -10.142], [2.217, 5.889, -10.126], [6.025, 2.004, -10.059], [2.703, 10.086, -10.103], [5.385, 10.124, -10.094], [2.104, 1.81, -9.875], [2.023, 8.002, -8.744], [6.189, 4.141, -8.604], [5.885, 8.12, -8.65], [5.972, 12.057, -8.514], [1.935, 3.964, -8.477], [2.132, 11.913, -8.41], [7.996, 8.081, -7.29], [3.948, 7.995, -7.15], [4.073, 4.037, -7.135], [8.04, 11.972, -7.107], [8.025, 4.04, -7.015], [4.072, 0.026, -6.968], [4.024, 2.065, -5.659], [4.013, 6.029, -5.691], [4.014, 9.987, -5.671], [-0.0, 1.965, -5.688], [-0.002, 6.12, -5.714], [-0.003, 9.98, -5.695], [6.02, 10.033, -4.257], [6.02, 2.007, -4.257], [6.02, 6.02, -4.257], [2.007, 10.033, -4.257], [2.007, 2.007, -4.257], [2.007, 6.02, -4.257], [6.02, 12.04, -2.838], [6.02, 4.013, -2.838], [6.02, 8.027, -2.838], [2.007, 12.04, -2.838], [2.007, 4.013, -2.838], [2.007, 8.027, -2.838], [0.0, 8.027, -1.419], [0.0, 0.0, -1.419], [0.0, 4.013, -1.419], [4.013, 8.027, -1.419], [4.013, 0.0, -1.419], [4.013, 4.013, -1.419], [0.0, 10.033, 0.0], [0.0, 2.007, 0.0], [0.0, 6.02, 0.0], [4.013, 10.033, 0.0], [4.013, 2.007, 0.0], [4.013, 6.02, 0.0], [2.007, 6.02, 1.419], [2.007, 10.033, 1.419], [2.007, 2.007, 1.419], [6.02, 6.02, 1.419], [6.02, 10.033, 1.419], [6.02, 2.007, 1.419], [2.007, 8.027, 2.838], [2.007, 12.04, 2.838], [2.007, 4.013, 2.838], [6.02, 8.027, 2.838], [6.02, 12.04, 2.838], [6.02, 4.013, 2.838], [4.013, 4.013, 4.257], [4.013, 8.027, 4.257], [4.013, 0.0, 4.257], [8.027, 4.013, 4.257], [8.027, 8.027, 4.257], [8.027, 0.0, 4.257], [4.073, 6.018, 5.744], [3.994, 10.041, 5.705], [4.036, 1.996, 5.611], [8.067, 6.025, 5.708], [7.98, 10.038, 5.64], [7.978, 1.998, 5.725], [2.072, 1.833, 7.004], [1.918, 9.982, 7.062], [6.032, 10.13, 7.11], [5.913, 2.048, 7.144], [6.1, 6.052, 7.2], [2.044, 5.962, 7.184], [1.928, 11.936, 8.533], [6.173, 8.156, 8.545], [2.152, 3.727, 8.507], [5.84, 0.061, 8.632], [2.129, 8.095, 8.639], [5.999, 4.027, 8.656], [1.068, 5.764, 9.984], [7.951, 0.585, 9.871], [0.034, 3.139, 9.899], [4.249, 8.729, 9.954], [3.793, 11.269, 10.042], [8.077, 8.516, 10.081], [3.997, 4.315, 10.178], [2.389, 2.436, 11.888], [5.075, 6.568, 11.805], [2.321, 8.414, 11.932], [5.255, 0.699, 11.925], [7.826, 10.493, 12.084], [7.789, 6.989, 12.094], [2.491, 5.542, 12.208], [2.516, 11.575, 12.29], [7.982, 1.233, 12.302], [5.114, 9.82, 12.206], [7.541, 4.274, 12.381], [4.909, 3.519, 12.372], [3.734, 7.488, 14.197], [1.133, 3.142, 14.191], [6.25, 11.603, 14.266], [1.114, 9.23, 14.229], [3.701, 1.51, 14.266], [6.387, 8.472, 14.188], [6.219, 5.756, 14.28], [3.714, 10.395, 14.364], [1.046, 6.327, 14.369], [3.713, 4.424, 14.5], [1.11, 0.242, 14.527], [6.362, 2.283, 14.419], [4.937, 6.35, 16.633], [7.527, 7.333, 16.571], [4.746, 0.218, 16.669], [7.463, 1.168, 16.625], [2.295, 8.094, 16.602], [4.939, 9.141, 16.616], [7.501, 4.325, 16.424], [2.057, 5.103, 16.698], [2.214, 2.345, 16.558], [4.9, 3.072, 16.652], [7.586, 10.243, 16.506], [2.265, 10.782, 16.686], [3.6, 4.394, 18.859], [6.298, 5.033, 18.727], [3.534, 10.244, 19.03], [6.263, 11.096, 18.71], [0.905, 6.256, 18.991], [3.607, 7.46, 19.01], [6.28, 2.25, 18.83], [0.826, 3.228, 18.773], [1.016, 0.294, 18.689], [3.49, 1.593, 18.873], [6.312, 8.269, 18.892], [0.941, 9.018, 18.777]]}, "structure_relaxed_in_r2scan": {"lattice_angstrom": [[8.027, 0.0, 0.0], [0.0, 12.04, 0.0], [2.232, -3.846, 35.655]], "species": ["Sc", "Sc", "Sc", "Sc", "Sc", "Pt", "Sc", "Pt", "Pt", "Pt", "Pt", "Pt", "Pt", "Sc", "Pt", "Pt", "Pt", "Pt", "Sc", "Sc", "Pt", "Sc", "Sc", "Sc", "Sc", "Sc", "Ge", "Ge", "Ge", "Ge", "Ge", "Ge", "Ge", "Ge", "Ge", "Ge", "Ge", "Ge", "Ge", "Ge", "Ge", "Ge", "Ge", "Ge", "Ge", "Ge", "Ge", "Ge", "Ge", "Ge", "Ge", "Ge", "Ge", "Ge", "Ge", "Ge", "Ge", "Ge", "Ge", "Ge", "Ge", "Ge", "Ge", "Ge", "Ge", "Ge", "Ge", "Ge", "Ge", "Ge", "Ge", "Ge", "Ge", "Ge", "Ge", "Ge", "Ge", "Ge", "Ge", "Ge", "Ge", "Ge", "Ge", "Ge", "Ge", "Ge", "Ge", "Ge", "Ge", "Ge", "Ge", "Ge", "Ge", "Ge", "Ge", "Ge", "Ge", "Ge", "Ge", "Ge", "Ge", "Ge", "Ge", "Ge", "Ge", "Ge", "Ge", "Ge", "Ge", "Ge", "Sc", "Ge", "Ge", "Ge", "Ge", "Ge", "Ge", "Sc", "Sc", "Sc", "Sc", "Sc", "Pt", "Pt", "Pt", "Pt", "Pt", "Sc", "Pt", "Pt", "Pt", "Pt", "Pt", "Pt", "Sc", "Pt", "Sc", "Sc", "Sc", "Sc", "Sc", "Sc", "Pt", "Sc", "Pt", "Sc", "Pt", "Sc", "Pt", "Sc", "Pt", "Sc", "Pt", "Sc", "Pt", "Sc", "Pt", "Sc", "Pt", "Sc", "Pt", "Sc", "Pt", "Sc", "Pt"], "cartesian_positions_angstrom": [[5.607, 2.192, -14.773], [2.715, 4.248, -14.677], [5.422, 8.073, -14.564], [0.046, 6.285, -14.531], [2.94, 10.182, -14.523], [5.458, 5.192, -14.61], [0.156, 0.074, -14.349], [0.023, 3.52, -14.524], [0.297, 9.135, -14.449], [2.875, 1.068, -14.4], [2.721, 7.226, -14.48], [5.435, 11.525, -14.305], [4.207, 3.25, -12.758], [6.74, 9.999, -12.453], [6.867, 7.216, -12.318], [6.822, 1.56, -12.41], [4.081, 9.014, -12.392], [1.373, 5.18, -12.363], [1.436, 2.373, -12.418], [4.093, 6.181, -12.348], [1.498, 10.806, -12.235], [6.809, 4.315, -12.136], [4.15, 0.465, -11.996], [1.42, 8.088, -12.024], [0.036, 0.086, -10.461], [3.916, 3.707, -10.262], [5.742, 6.142, -10.134], [2.21, 5.92, -10.113], [5.94, 1.938, -10.079], [2.709, 10.133, -10.118], [5.414, 10.149, -10.036], [2.051, 1.817, -9.845], [2.038, 8.031, -8.737], [6.18, 4.096, -8.645], [5.905, 8.111, -8.643], [5.954, 12.047, -8.452], [1.912, 3.981, -8.47], [2.12, 11.918, -8.381], [8.008, 8.065, -7.279], [3.966, 8.005, -7.151], [4.06, 4.04, -7.155], [8.036, 11.971, -7.069], [8.004, 4.03, -7.025], [4.05, 0.022, -6.939], [4.023, 2.074, -5.657], [4.013, 6.028, -5.698], [4.014, 9.981, -5.665], [0.002, 1.972, -5.683], [-0.003, 6.104, -5.715], [-0.006, 9.967, -5.689], [6.02, 10.033, -4.257], [6.02, 2.007, -4.257], [6.02, 6.02, -4.257], [2.007, 10.033, -4.257], [2.007, 2.007, -4.257], [2.007, 6.02, -4.257], [6.02, 12.04, -2.838], [6.02, 4.013, -2.838], [6.02, 8.027, -2.838], [2.007, 12.04, -2.838], [2.007, 4.013, -2.838], [2.007, 8.027, -2.838], [0.0, 8.027, -1.419], [0.0, 0.0, -1.419], [0.0, 4.013, -1.419], [4.013, 8.027, -1.419], [4.013, 0.0, -1.419], [4.013, 4.013, -1.419], [0.0, 10.033, 0.0], [0.0, 2.007, 0.0], [0.0, 6.02, 0.0], [4.013, 10.033, 0.0], [4.013, 2.007, 0.0], [4.013, 6.02, 0.0], [2.007, 6.02, 1.419], [2.007, 10.033, 1.419], [2.007, 2.007, 1.419], [6.02, 6.02, 1.419], [6.02, 10.033, 1.419], [6.02, 2.007, 1.419], [2.007, 8.027, 2.838], [2.007, 12.04, 2.838], [2.007, 4.013, 2.838], [6.02, 8.027, 2.838], [6.02, 12.04, 2.838], [6.02, 4.013, 2.838], [4.013, 4.013, 4.257], [4.013, 8.027, 4.257], [4.013, 0.0, 4.257], [8.027, 4.013, 4.257], [8.027, 8.027, 4.257], [8.027, 0.0, 4.257], [4.068, 6.021, 5.74], [4.005, 10.041, 5.704], [4.029, 1.999, 5.613], [8.072, 6.027, 5.706], [7.983, 10.035, 5.634], [7.976, 1.998, 5.723], [2.059, 1.857, 7.012], [1.927, 10.002, 7.048], [6.04, 10.112, 7.112], [5.915, 2.033, 7.144], [6.1, 6.03, 7.181], [2.052, 5.958, 7.189], [1.928, 11.951, 8.523], [6.168, 8.12, 8.538], [2.176, 3.76, 8.507], [5.85, 0.042, 8.626], [2.08, 8.11, 8.625], [5.981, 4.022, 8.64], [1.075, 5.751, 10.052], [7.952, 0.607, 9.872], [0.034, 3.167, 9.857], [4.204, 8.747, 9.906], [3.799, 11.285, 10.016], [8.076, 8.538, 10.081], [4.004, 4.329, 10.211], [2.336, 2.459, 11.952], [5.102, 6.674, 11.786], [2.304, 8.404, 11.973], [5.201, 0.623, 12.002], [7.835, 10.49, 12.108], [7.75, 7.004, 12.079], [2.598, 5.566, 12.188], [2.5, 11.58, 12.258], [7.941, 1.259, 12.286], [5.101, 9.77, 12.171], [7.455, 4.257, 12.396], [4.885, 3.352, 12.331], [3.712, 7.438, 14.201], [1.055, 3.127, 14.237], [6.264, 11.472, 14.283], [1.057, 9.202, 14.257], [3.635, 1.475, 14.297], [6.373, 8.478, 14.234], [6.232, 5.803, 14.266], [3.666, 10.36, 14.331], [1.033, 6.298, 14.33], [3.772, 4.39, 14.486], [1.083, 0.225, 14.513], [6.331, 2.208, 14.466], [4.953, 6.371, 16.623], [7.567, 7.338, 16.586], [4.74, 0.215, 16.658], [7.534, 1.125, 16.638], [2.3, 8.134, 16.609], [4.974, 9.241, 16.636], [7.474, 4.36, 16.428], [2.081, 5.225, 16.676], [2.192, 2.39, 16.576], [4.893, 3.05, 16.654], [7.613, 10.253, 16.587], [2.288, 10.815, 16.689], [3.578, 4.357, 18.846], [6.247, 5.05, 18.782], [3.559, 10.232, 19.047], [6.238, 11.28, 18.771], [0.858, 6.254, 18.998], [3.664, 7.349, 18.963], [6.292, 2.264, 18.826], [0.822, 3.339, 18.771], [1.036, 0.312, 18.721], [3.503, 1.526, 18.871], [6.309, 8.303, 18.878], [0.994, 8.986, 18.838]]}}], "notes_on_the_results": {"notes": ["at electron barriers under 0.28 eV the Fermi level is inside r²SCAN's own conduction band, whose electrons may hold the barrier up", "the search could add or remove atoms at the chemical potentials given, as if from a reservoir, and the interface energy includes what that gained; had the two crystals been their only source, with pure elements left over, the same cells would give 0.95 J/m², or less if those elements reacted in turn"]}, "run_times": ["structure search with the learned potential PET-MAD, 4 runs (144 to 170 atoms): 653 to 707 s each on 16 vCPUs (AMD EPYC).", "r²SCAN relaxation in our DFT code, 4 runs (144 to 170 atoms): 230 to 505 s each on 16 vCPUs (AMD EPYC).", "r²SCAN single point in our DFT code (161 atoms): 302 s on 60 vCPUs (Intel Xeon).", "r²SCAN single point in our DFT code, 3 runs (144 to 170 atoms): 104 to 266 s each on 60 vCPUs (Intel Xeon)."]}